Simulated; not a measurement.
{"formula": "BaAg2Se2", "space_group": "P-3m1", "property": "Bader charges", "method": {"name": "r²SCAN+rVV10, with Bader's analysis of the density", "program": "our DFT code", "known_error": "In our tests on over 100 crystals, our DFT code's and VASP's mean charges of an element differed by 0.01 e in the median, and by about 0.3 e at most, in perchlorates, where our DFT code's match a calculation with all the electrons."}, "notes": ["A Bader charge is not an oxidation state: in a salt it's usually smaller, and in an alloy it also counts how the atoms share the space.", "Our own script averages the atoms' charges, and gives any maximum of the density on a bond between two like atoms of a non-metal or metalloid to those atoms.", "The remaining notes are on the crystal's structure and ground state.", "r²SCAN+rVV10 puts Cu's and Ag's filled d levels too high, so such a compound's gap is typically 0.6 to 1.1 eV too narrow, and can close."], "caution": "The crystal's structure or ground state is in some doubt; see the notes after the results.", "structure": {"cell": {"a": 4.512, "c": 7.425}, "sites": [["Ag", "2d", "1/3", "2/3", 0.3744], ["Ba", "1a", 0, 0, 0], ["Se", "2d", "1/3", "2/3", 0.7434]], "relaxed_in": "r²SCAN+rVV10", "starting_structure": "a calculated one from the Alexandria database"}, "values": {"mean_charges_e": {"Ag": 0.27, "Ba": 1.4, "Se": -0.97}, "mean_basin_volumes_Å3": {"Ag": 22.4, "Ba": 26.3, "Se": 29.9}}, "ground_state": {"method": "r²SCAN+rVV10", "program": "our DFT code", "energy_above_hull_meV_per_atom": 18, "magnetic_order": "none"}, "notes_on_the_results": {"notes": ["The remaining notes are on the crystal's structure and ground state.", "The crystal lies 18 meV per atom above another structure of this formula, one built by analogy with a form of BaAg₂Te₂, in space group Pnma."]}, "run_times": {"this_property": ["Our DFT code, r²SCAN+rVV10 single point with Bader charges (5 atoms, 320 k-points): 13 s on 4 vCPUs (AMD EPYC)."]}}